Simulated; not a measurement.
{"formula": "Na2HgZrSe4", "space_group": "P2/m", "property": "band gap", "method": {"name": "HSE06, without phonons or spin–orbit coupling, but for the values that name the coupling", "program": "dft", "known_error": "In our tests on 27 semiconductors to which it gave under 1 eV, HSE06 missed the measured gap by 0.2 eV on average."}, "notes": ["The change that spin–orbit coupling makes to the gap is from HSE06 made self-consistent with it.", "Coordinates of k are in the reciprocal axes of the conventional cell."], "values": {"band_gap_eV": 0.89, "gap_type": "indirect", "valence_top_at": "zone-boundary point k = (0.5, 0, 0)", "conduction_bottom_at": "Γ", "least_direct_gap_eV": 0.97, "least_direct_gap_at": "zone-boundary point k = (0.5, 0, −0.5)", "band_gap_with_spin_orbit_eV": 0.87, "least_direct_gap_with_spin_orbit_eV": 0.96}, "structure": {"cell": {"a": 7.212, "b": 3.944, "c": 7.238, "beta": 111.14}, "sites": [["Na", "1a", 0, 0, 0], ["Na", "1e", 0.5, 0.5, 0], ["Hg", "1f", 0, 0.5, 0.5], ["Zr", "1g", 0.5, 0, 0.5], ["Se", "2m", 0.2526, 0, 0.7117], ["Se", "2n", 0.2829, 0.5, 0.2626]], "relaxed_in": "r²SCAN+rVV10", "starting_structure": "a calculated one from the Alexandria database"}, "ground_state": {"method": "r²SCAN+rVV10", "program": "dft", "energy_above_hull_meV_per_atom": 72, "band_gap_eV": 0.52, "band_gap_with_spin_orbit_eV": 0.5, "magnetic_order": "none"}, "run_times": {"this_property": ["HSE06 single point with band energies, 2 runs (8 atoms): 8 s (30 k-points, bands at 2 k-points) and 11 s (80 k-points, bands at 6 k-points) on 16 vCPUs (AMD EPYC).", "HSE06+SOC single point with band energies (8 atoms, 30 k-points, bands at 2 k-points): 48 s on 16 vCPUs (AMD EPYC).", "Together these used 18 vCPU-minutes."]}}